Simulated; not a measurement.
{"formula": "Pb2V3O9", "space_group": "P1", "property": "orbital make-up of the electronic states", "method": {"name": "r²SCAN+U (U = 1 eV on V), with Löwdin's projections of the states", "program": "our DFT code", "known_error": "In our tests on eleven compounds of Cr to Ni, VASP's U, which acts on other orbitals than our DFT code's, gave the d states 1 to 9 points more of the valence edge, in one made the lowest empty state another band's, and moved the d states' centre up by up to 0.4 eV and the anion's p down by up to 0.6 in the five where those were compared, while another choice of orbitals often changes a share by 10 to 60% of itself."}, "notes": ["Our DFT code projects the states on free atoms' orbitals, made orthogonal by Löwdin's method, and our own script averages over energy, so counts and shares are approximate.", "A shell's centre is the mean energy of the middle 80% of its filled states, over all its element's atoms, and its marks are the means around their 10% and 90% points. Its count includes its share of the bonds, so a formally empty shell has one too.", "What a shell has below the lowest energy that is counted, as in the 2s bands of N, O and F, is left out, so its count can be short.", "Energies are from the valence-band top, and states are counted down to −12 eV, or −17 for Pb 6s. A shell may have gaps between its marks, so its centre is a mean and needn't be a level. Weight in a distant band can pull a mark far out, and the centre too.", "The U lowers the filled states of the shell that it acts on and raises the empty ones, so these figures depend on its size.", "The shares of the highest filled and the lowest empty state are means over any states that are degenerate with them. Those within 0.3 eV can differ, since a flatter band nearby can outweigh that state.", "The rest of the states lies in shells that aren't named, such as most elements' outer s, or in no orbital, as between the atoms. Most metals' empty p shells aren't projected on, so their neighbours' counts and shares take in part of that weight.", "These states are calculated without spin–orbit coupling, which would split Pb 6p.", "The remaining notes are on the crystal's structure and ground state.", "r²SCAN+U can choose the wrong magnetic order, or give one to a crystal that really has none.", "A U can give moments to a compound with one d electron that really has none, as it does the metal SrVO₃, and VO₂, whose ions really pair."], "caution": "The crystal's structure or ground state is in some doubt; see the notes after the results.", "structure": {"cell": {"a": 6.998, "b": 7.432, "c": 8.976, "alpha": 101.89, "beta": 103.27, "gamma": 116.12}, "sites": [["Pb", "1a", 0, 0, 0], ["Pb", "1a", 0.2332, 0.7165, 0.3355], ["Pb", "1a", 0.5862, 0.56, 0.1478], ["Pb", "1a", 0.817, 0.2656, 0.4792], ["V", "1a", 0.2634, 0.2267, 0.4022], ["V", "1a", 0.4053, 0.6627, 0.7296], ["V", "1a", 0.4149, 0.1733, 0.7514], ["V", "1a", 0.5569, 0.043, 0.0783], ["V", "1a", 0.8208, 0.7858, 0.5618], ["V", "1a", 1.0028, 0.4829, 0.9197], ["O", "1a", 0.0766, 0.023, 0.6564], ["O", "1a", 0.1165, 0.541, 0.7713], ["O", "1a", 0.195, 0.4681, 0.068], ["O", "1a", 0.23, 0.4302, 0.5124], ["O", "1a", 0.3892, 0.3135, 0.2745], ["O", "1a", 0.3812, 0.8487, 0.6691], ["O", "1a", 0.3873, 0.1078, 0.9503], ["O", "1a", 0.4276, 0.1573, 0.5309], ["O", "1a", 0.4512, 0.4145, 0.8135], ["O", "1a", 0.4373, 0.9556, 0.209], ["O", "1a", 0.5871, 0.8381, 0.9655], ["O", "1a", 0.6266, 0.7984, 0.4132], ["O", "1a", 0.7035, 0.7221, 0.707], ["O", "1a", 0.7428, 0.2498, 0.8276], ["O", "1a", 0.812, 0.2618, 0.1935], ["O", "1a", 0.867, 0.5977, 0.4632], ["O", "1a", 0.9625, 0.6748, 0.0192], ["O", "1a", 1.0086, 1.0069, 0.2853]], "relaxed_in": "r²SCAN+U (U = 1 eV on V)", "starting_structure": "a measured one from the Crystallography Open Database"}, "values": {"filled_shells": {"Pb 6s": {"electrons_per_atom": 1.9, "centre_eV": -6.13, "lower_mark_eV": -7.9, "upper_mark_eV": -1.7}, "Pb 6p": {"electrons_per_atom": 0.8, "centre_eV": -4.25, "lower_mark_eV": -5.4, "upper_mark_eV": -2.2}, "V 3d": {"electrons_per_atom": 2.9, "centre_eV": -4.1, "lower_mark_eV": -5.4, "upper_mark_eV": -1.4}, "O 2p": {"electrons_per_atom": 4.8, "centre_eV": -3.44, "lower_mark_eV": -5.3, "upper_mark_eV": -1.8}}, "shares_within_0.3_eV_of_the_valence_band_top_percent": {"V 3d": 71, "O 2p": 25, "Pb 6p": 2, "Pb 6s": 1, "the rest": 2}, "shares_within_0.3_eV_of_the_conduction_band_bottom_percent": {"V 3d": 77, "O 2p": 18, "Pb 6p": 2, "the rest": 3}, "shares_of_the_highest_filled_state_percent": {"V 3d": 68, "O 2p": 28, "Pb 6s": 1, "Pb 6p": 1, "the rest": 2}, "shares_of_the_lowest_empty_state_percent": {"V 3d": 79, "O 2p": 16, "Pb 6p": 2, "the rest": 2}}, "ground_state": {"method": "r²SCAN+U", "program": "our DFT code", "energy_above_hull_meV_per_atom": 2, "magnetic_order": "antiferromagnetic"}, "notes_on_the_results": {"notes": ["The remaining notes are on the crystal's structure and ground state.", "The electrons with a U may settle in several states, and this is the lowest that a search found in this cell."]}, "run_times": {"this_property": ["Our DFT code, r²SCAN+U single point with density of states (56 atoms, 36 k-points, 280-point k-mesh for the density of states, spin-polarised): 18 min on 16 vCPUs (AMD EPYC)."]}}